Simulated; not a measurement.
{"formula": "CmHPo", "space_group": "P-6m2", "property": "orbital make-up of the electronic states", "method": {"name": "r²SCAN, with Löwdin's projections of the states", "program": "our DFT code", "known_error": "In our tests on 61 crystals, our DFT code and VASP agreed within 0.05 eV on a centre and 1 point on a share nine times in ten, but another choice of orbitals often changes a share by 10 to 60% of itself, and typically moves a centre by 0.1 eV, or by 0.3 for an early metal's d and 0.7 for a metal's p."}, "notes": ["Our DFT code projects the states on free atoms' orbitals, made orthogonal by Löwdin's method, and our own script averages over energy, so counts and shares are approximate.", "A shell's centre is the mean energy of the middle 80% of its filled states, over all its element's atoms, and its marks are the means around their 10% and 90% points. Its count includes its share of the bonds, so a formally empty shell has one too.", "Energies are from the valence-band top, and states are counted down to −12 eV, or −17 for Cm 6d and Po 6p. A shell may have gaps between its marks, so its centre is a mean and needn't be a level. Weight in a distant band can pull a mark far out, and the centre too.", "In reality the 5f states of Cm are much changed by spin–orbit coupling and by correlation, which are left out, so their figures are only a rough guide.", "The shares of the highest filled and the lowest empty state are means over any states that are degenerate with them. Those within 0.3 eV can differ, since a flatter band nearby can outweigh that state.", "The rest of the states lies in shells that aren't named, such as most elements' outer s, or in no orbital, as between the atoms. Most metals' empty p shells aren't projected on, so their neighbours' counts and shares take in part of that weight.", "The d shell of Cm is wide enough to take in part of the neighbours' states, so its weight in the filled states can be too high.", "These states are calculated without spin–orbit coupling, which would split Po 6p.", "The remaining notes are on the crystal's structure and ground state.", "Nearly all the compounds of Cm and Po from which the hull is built are copies of like elements' compounds, so a missing competing phase is likelier than usual.", "Without spin–orbit coupling, the gap in r²SCAN of a compound of Pb, Bi or Po can be far wider than the real one, as it is in PbTe and Bi₂Te₃.", "With spin–orbit coupling a gap in r²SCAN is usually too narrow, so it needn't be nearer the real one than the gap without.", "r²SCAN can choose the wrong magnetic order, or give one to a crystal that really has none."], "values": {"filled_shells": {"Cm 6d": {"electrons_per_atom": 2.1, "centre_eV": -2.34, "lower_mark_eV": -8.4, "upper_mark_eV": -0.7}, "Cm 5f": {"electrons_per_atom": 7.1, "centre_eV": -3.01, "lower_mark_eV": -3.2, "upper_mark_eV": -2.5}, "H 1s": {"electrons_per_atom": 1.2, "centre_eV": -3.13, "lower_mark_eV": -4.6, "upper_mark_eV": -1.2}, "Po 6p": {"electrons_per_atom": 4.3, "centre_eV": -1.83, "lower_mark_eV": -3.9, "upper_mark_eV": -0.5}}, "shares_within_0.3_eV_of_the_valence_band_top_percent": {"Po 6p": 62, "Cm 6d": 22, "Cm 5f": 10, "H 1s": 5, "the rest": 1}, "shares_within_0.3_eV_of_the_conduction_band_bottom_percent": {"Cm 5f": 64, "Cm 6d": 25, "H 1s": 2, "Po 6p": 2, "the rest": 7}, "shares_of_the_highest_filled_state_percent": {"Po 6p": 51, "Cm 5f": 17, "H 1s": 16, "Cm 6d": 14, "the rest": 1}, "shares_of_the_lowest_empty_state_percent": {"Cm 5f": 48, "Cm 6d": 40, "H 1s": 4, "the rest": 8}}, "structure": {"cell": {"a": 4.138, "c": 4.444}, "sites": [["Cm", "1a", 0, 0, 0], ["H", "1c", "1/3", "2/3", 0], ["Po", "1f", "2/3", "1/3", 0.5]], "relaxed_in": "r²SCAN", "starting_structure": "a guess, made by putting other elements into another crystal's structure, with its cell estimated from like compounds, by learned potentials and a fit to DFT's volumes"}, "ground_state": {"method": "r²SCAN", "program": "our DFT code", "energy_above_hull_meV_per_atom": 0, "magnetic_order": "antiferromagnetic"}, "run_times": {"this_property": ["Our DFT code, r²SCAN single point with density of states (12 atoms, 4×4×4 k-mesh, 648-point k-mesh for the density of states, spin-polarised): 2.1 min on 16 vCPUs (Intel Xeon)."]}}